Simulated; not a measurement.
{"formula": "NiSeO4·H2O", "space_group": "C2/c", "property": "dielectric response", "method": {"name": "r²SCAN+U (U = 2.4 eV on Ni) finite displacements for the vibrations and the Born charges, by forces and Berry phases, and HSE06 perturbation theory for the electronic permittivity, at 0 K, in its magnetic order", "program": "dft", "known_error": "In our tests of this method on magnetic insulators in which HSE06 gave a value, most of them with a U, the electronic permittivity was typically 5% from the measured one (12 crystals, whose mean errors reached 10%), and the static one typically 7% (15, many measured at room temperature, whose mean errors reached 21%), but no tested crystal was molecular or hydrogen-bonded."}, "notes": ["Perturbation theory here doesn't take r²SCAN with spin, so the electronic permittivity is HSE06's, on the same structure.", "Harmonic stretches of bonds to H lie several per cent above the real ones.", "Any group that turns in the real crystal, and would add to the static permittivity, is held here in one orientation.", "The indices and the reflectance, at normal incidence, hold well below the gap and above the vibrations, and the polarisability is by Clausius and Mossotti's relation. A single permittivity is a mean over directions, and the single index and the reflectance follow from the mean electronic permittivity. The principal indices are listed lowest first, and the birefringence is their spread.", "Tensors have x along a and y in the plane of a and b, and a Born tensor is that of the atom at its site's listed position, with a row for each direction of the field. An element's sites are numbered in the structure's order.", "The listed frequencies are harmonic, at Γ and transverse, with each degenerate set given once. Stability away from Γ wasn't calculated.", "The remaining notes are on the crystal's structure and ground state.", "In our tests on oxides of divalent Mn or Ni, the gap in r²SCAN with a U was mostly too narrow, by up to 1.8 eV.", "r²SCAN+U can choose the wrong magnetic order, or give one to a crystal that really has none."], "caution": "The crystal's structure or ground state is in some doubt; see the notes after the results.", "values": {"static_permittivity": 5.91, "electronic_permittivity": 2.96, "ionic_permittivity": 2.95, "refractive_index": 1.72, "principal_refractive_indices": [1.673, 1.709, 1.775], "birefringence": 0.102, "reflectance_below_the_gap": 0.07, "electronic_polarisability_Å3_per_formula_unit": 8.79, "static_permittivity_tensor": [[6.67, 0, 0.2], [0, 5.35, 0], [0.2, 0, 5.7]], "electronic_permittivity_tensor": [[3.08, 0, 0.14], [0, 2.92, 0], [0.14, 0, 2.86]], "born_charges_e": [{"site": "Ni", "mean": 2.23, "tensor": [[2.15, 0.3, -0.12], [0.33, 2.35, -0.17], [0.41, -0.07, 2.19]]}, {"site": "H", "mean": 0.71, "tensor": [[1.24, 0.45, 0.2], [0.33, 0.48, 0.09], [0.11, 0.02, 0.41]]}, {"site": "Se", "mean": 3.51, "tensor": [[3.61, 0, 0.66], [0, 3.36, 0], [-0.14, 0, 3.57]]}, {"site": "O1", "mean": -1.25, "tensor": [[-1.62, 0, 0.01], [0, -0.9, 0], [0.11, 0, -1.24]]}, {"site": "O2", "mean": -1.51, "tensor": [[-1.72, 0.26, 0.16], [0.22, -1.59, -0.5], [0.2, -0.49, -1.23]]}, {"site": "O3", "mean": -1.44, "tensor": [[-1.58, -0.43, -0.64], [-0.43, -1.3, -0.46], [-0.5, -0.38, -1.44]]}], "infrared_active_frequencies_cm-1": [113, 122, 176, 182, 186, 226, 247, 271, 272, 291, 320, 340, 344, 412, 430, 475, 479, 711, 820, 823, 873, 886, 967, 986, 1627, 3217, 3237], "permittivity_that_each_adds": [0.04, 0.1, 0.18, 0.18, 0.08, 0.34, 0.13, 0.05, 0.0, 0.43, 0.01, 0.08, 0.07, 0.15, 0.03, 0.35, 0.08, 0.09, 0.19, 0.08, 0.05, 0.11, 0.0, 0.06, 0.01, 0.05, 0.01], "other_optical_frequencies_cm-1": [61, 119, 122, 173, 235, 236, 265, 273, 313, 341, 409, 432, 466, 467, 701, 822, 833, 864, 905, 984, 1002, 1615, 3223, 3229], "highest_polar_longitudinal_frequency_cm-1": 3300}, "structure": {"cell": {"a": 6.925, "b": 8.039, "c": 7.558, "beta": 117.49}, "sites": [["Ni", "4a", 0, 0, 0], ["H", "8f", 0.1295, 0.1973, 0.2995], ["Se", "4e", 0, 0.6656, 0.25], ["O", "4e", 0, 0.1237, 0.25], ["O", "8f", 0.1229, 0.2165, 0.6523], ["O", "8f", 0.1851, 0.4489, 0.9256]], "relaxed_in": "r²SCAN+U (U = 2.4 eV on Ni)", "starting_structure": "a calculated one from the Materials Project"}, "ground_state": {"method": "r²SCAN+U", "program": "dft", "energy_above_hull_meV_per_atom": 0, "magnetic_order": "antiferromagnetic"}, "notes_on_the_results": {"notes": ["Of the 2.95 that the ions add to the mean permittivity, 0.43 comes from the vibration at 291 cm⁻¹ (kinetic energy 69% O and 15% Ni), 0.35 from that at 475 cm⁻¹ (71% O, 15% Se and 11% Ni) and 0.34 from that at 226 cm⁻¹ (66% Ni and 34% O). The lowest vibration that adds 0.1 or more is at 122 cm⁻¹ (70% O and 25% Ni), and adds 0.10. The polar vibrations' mean frequency, weighted by what each adds and taken over inverse squares, is 269 cm⁻¹. That leaves out those under 122 cm⁻¹, which together add only 0.04.", "The lowest optical vibration's kinetic energy is 77% O and 23% Se, and the highest one's 96% H.", "The structure's symmetry forbids piezoelectricity.", "For comparison, the crystal was relaxed again and calculated wholly in PBEsol, with a U of 6.2 eV on Ni. Its volume there is 0.3% smaller. Its gap on the k-mesh is then 3.27 eV. That gives a mean electronic permittivity of 3.29 and a static one of 6.39, with the lowest vibration at 66 cm⁻¹. That relaxation, and any run in PBEsol with phonons or Berry phases, count in this record's times, but not in its values.", "The remaining notes are on the crystal's structure and ground state.", "Learned potentials relaxed some other structures of this formula and put them higher, and DFT didn't calculate them, so one may still be lower."]}, "run_times": {"this_property": ["r²SCAN+U finite-difference Γ-point phonons with their ground state (36 atoms, 24 k-points, spin-polarised): 10 min on 16 vCPUs (Intel Xeon).", "r²SCAN+U single point with Berry-phase polarisation, 28 runs (36 atoms, 36 k-points, spin-polarised): 18 to 98 s each on 16 vCPUs (Intel Xeon), summing to 29 min.", "HSE06 single point (36 atoms, 8 k-points, spin-polarised): 55 s on 16 vCPUs (Intel Xeon).", "HSE06 DFPT permittivity and Born charges with their ground state (36 atoms, 8 k-points, further k-points of its own for the field's response, spin-polarised): 8.3 min on 32 vCPUs (Intel Xeon).", "PBEsol+U single point (36 atoms, 24 k-points, spin-polarised): 17 s on 4 vCPUs (AMD EPYC).", "PBEsol+U single point (36 atoms, 120 k-points, spin-polarised): 18 s on 16 vCPUs (AMD EPYC).", "PBEsol+U relaxation (36 atoms, 24 k-points, spin-polarised, 7 steps): 16 s on 16 vCPUs (AMD EPYC).", "PBEsol+U single point with band energies, 3 runs (36 atoms, 120 k-points, spin-polarised): from 22 s (bands at 11 k-points) to 39 s (bands at 75 k-points) on 16 vCPUs (AMD EPYC), summing to 84 s.", "PBEsol+U DFPT Γ-point phonons, permittivity and Born charges with their ground state (36 atoms, 24 k-points, further k-points of its own for the field's response, spin-polarised): 3.3 min on 16 vCPUs (Intel Xeon).", "Together these used 17 vCPU-hours."]}}